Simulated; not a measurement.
{"formula": "Sc6CoBi2", "space_group": "P-62m", "property": "plasma frequency and Fermi velocity", "method": {"name": "r²SCAN", "program": "The DFT code and BoltzTraP2 26.3.1", "known_error": "In our tests on 28 metals, its plasma frequencies missed the measured ones by 13% in the median and were mostly too high, most of all in the magnets Fe and FeSn, at 1.7 and 2.6 times the measured."}, "notes": ["BoltzTraP2 interpolated the bands from 108 irreducible k-points. The sums over the Fermi surface are at 300 K, without spin–orbit coupling. The plasma frequency is Drude's, unscreened. All electrons are taken to have one mean free path λ, which isn't calculated. Correlations that make electrons heavier are left out.", "These are the figures of the magnetic order that is given, and can change much with that order.", "The remaining notes are on the crystal's structure and ground state.", "r²SCAN puts the magnetic metals Cr, Fe and Co too low in energy beside many of their compounds, so one that has been made can seem unstable, most of all where that element is among its competing phases.", "r²SCAN can give a metal moments that are too large, or that the real one lacks, and can choose the wrong order."], "values": {"plasma_frequency_eV": 1.92, "rms_fermi_velocity_1e5_m_per_s": 2.31, "resistivity_times_mean_free_path_1e-16_ohm_m2": 33.2, "lowest_plasma_frequency_eV": 1.48, "highest_plasma_frequency_eV": 2.59, "resistivity_times_mean_free_path_along_best_axis_1e-16_ohm_m2": 18.8, "resistivity_times_mean_free_path_along_worst_axis_1e-16_ohm_m2": 53.5, "spin_polarisation_of_current_percent": 56}, "structure": {"cell": {"a": 7.773, "c": 3.924}, "sites": [["Sc", "3f", 0.3861, 0, 0], ["Sc", "3g", 0.7692, 0, 0.5], ["Co", "1a", 0, 0, 0], ["Bi", "2d", "1/3", "2/3", 0.5]], "relaxed_in": "r²SCAN", "starting_structure": "a calculated one, made by putting other elements into a structure from the Materials Project or the Crystallography Open Database and relaxing it with the learned potential PET-OMat"}, "ground_state": {"method": "r²SCAN", "program": "dft", "energy_above_hull_meV_per_atom": 8, "magnetic_order": "ferromagnetic"}, "notes_on_the_results": {"notes": ["The plasma frequency is 1.48 eV in the ab plane and 2.59 along c, with a root mean square of 1.92.", "The resistivity times λ is 53.5 × 10⁻¹⁶ Ω m² in the ab plane and 18.8 along c, with a harmonic mean of 33.2.", "The mean plasma frequency is 1.69 eV for the majority spin and 0.91 eV for the minority spin, which add in squares. In these sums the two spins have 0.42 and 0.18 states per eV and atom, with root-mean-square velocities of 2.44 and 1.99 × 10⁵ m/s. With one relaxation time, the current's spin polarisation is 56%, in favour of the majority spin."]}, "run_times": {"this_property": ["r²SCAN single point with band energies, 3 runs (9 atoms, 637 k-points, spin-polarised): from 25 s (bands at 108 k-points) to 47 s (bands at 320 k-points) on 16 vCPUs (AMD EPYC), summing to 98 s.", "BoltzTraP2, band interpolation and Boltzmann transport, 2 runs (9 atoms, 13 bands): 4 s (108 irreducible k-points) and 5 s (49 irreducible k-points) on 4 vCPUs (Intel Xeon).", "Together these used 27 vCPU-minutes."]}}